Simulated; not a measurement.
{"formula": "La2NiPtO6", "space_group": "P2_1/c", "property": "infrared spectrum", "method": {"name": "r²SCAN+U (U = 2.4 eV on Ni), from the harmonic vibrations at Γ and the Born charges, with those charges from Berry phases, and with the electronic permittivity in HSE06", "program": "dft", "known_error": "In our tests of r²SCAN on 200 measured infrared and Raman lines of 41 crystals, half of the frequencies were within 1.6% and nine in ten within 7%, soft ones worst, but no intensity was compared with a measurement; none of those tests was on a magnet."}, "notes": ["By symmetry, the optical modes are 12Ag + 12Bg, seen in Raman spectra alone; and 17Au + 16Bu, seen in infrared spectra alone.", "Only a few kinds of bond are examined in naming a mode's motion, so it may also stretch others.", "The lines are at their harmonic, transverse frequencies. Stability away from Γ wasn't calculated. Intensities are areas, averaged over directions and for a mole of the formula as it's written. A relative one has the largest as 100, and is null where symmetry forbids the line. Brackets give the direction of the field that is absorbed. Only the main shares of the kinetic energy are given.", "The values leave out spin–orbit coupling.", "The remaining notes are on the crystal's structure and ground state.", "In our tests on oxides of divalent Mn or Ni, the gap in r²SCAN with a U was mostly too narrow, by up to 1.8 eV.", "With spin–orbit coupling a gap in r²SCAN+U is usually too narrow, so it needn't be nearer the real one than the gap without.", "r²SCAN+U can choose the wrong magnetic order, or give one to a crystal that really has none."], "caution": "Some of these results are doubtful; see the notes after them.", "structure": {"cell": {"a": 5.572, "b": 5.669, "c": 9.666, "beta": 125.1}, "sites": [["La", "4e", 0.2387, 0.0488, 0.7495], ["Ni", "2a", 0, 0, 0], ["Pt", "2d", 0.5, 0, 0.5], ["O", "4e", 0.1616, 0.2046, 0.4539], ["O", "4e", 0.2508, 0.7092, 0.4533], ["O", "4e", 0.3386, 0.02, 0.2516]], "relaxed_in": "r²SCAN+U (U = 2.4 eV on Ni)", "starting_structure": "a calculated one from the Open Quantum Materials Database"}, "values": {"infrared_active_lines": 33, "strongest_line_cm-1": 541, "its_intensity_km_per_mol": 1077, "total_intensity_km_per_mol": 7391, "highest_polar_longitudinal_frequency_cm-1": 653, "lines": [{"frequency_cm-1": 79, "symmetry": "Au (∥ b)", "relative_intensity": 0, "raman_active": false, "kinetic_energy": "La 77%"}, {"frequency_cm-1": 88, "symmetry": "Ag", "relative_intensity": null, "raman_active": true, "kinetic_energy": "La 92%"}, {"frequency_cm-1": 95, "symmetry": "Bg", "relative_intensity": null, "raman_active": true, "kinetic_energy": "La 96%"}, {"frequency_cm-1": 117, "symmetry": "Au (∥ b)", "relative_intensity": 4, "raman_active": false, "kinetic_energy": "La 62%, Pt 29%"}, {"frequency_cm-1": 119, "symmetry": "Bu (⊥ b)", "relative_intensity": 1, "raman_active": false, "kinetic_energy": "Pt 53%, La 35%"}, {"frequency_cm-1": 132, "symmetry": "Au (∥ b)", "relative_intensity": 8, "raman_active": false, "kinetic_energy": "Pt 38%, La 34%, Ni 16%"}, {"frequency_cm-1": 134, "symmetry": "Bu (⊥ b)", "relative_intensity": 11, "raman_active": false, "kinetic_energy": "La 41%, Pt 31%, Ni 20%"}, {"frequency_cm-1": 136, "symmetry": "Ag", "relative_intensity": null, "raman_active": true, "kinetic_energy": "La 95%"}, {"frequency_cm-1": 137, "symmetry": "Bu (⊥ b)", "relative_intensity": 32, "raman_active": false, "kinetic_energy": "La 54%, Pt 33%"}, {"frequency_cm-1": 139, "symmetry": "Ag", "relative_intensity": null, "raman_active": true, "kinetic_energy": "La 81%, O 19%"}, {"frequency_cm-1": 144, "symmetry": "Bu (⊥ b)", "relative_intensity": 20, "raman_active": false, "kinetic_energy": "La 53%, Pt 21%, Ni 16%"}, {"frequency_cm-1": 147, "symmetry": "Au (∥ b)", "relative_intensity": 16, "raman_active": false, "kinetic_energy": "La 49%, Pt 28%, Ni 18%"}, {"frequency_cm-1": 154, "symmetry": "Bg", "relative_intensity": null, "raman_active": true, "kinetic_energy": "La 97%"}, {"frequency_cm-1": 155, "symmetry": "Au (∥ b)", "relative_intensity": 0, "raman_active": false, "kinetic_energy": "Pt 79%"}, {"frequency_cm-1": 158, "symmetry": "Bg", "relative_intensity": null, "raman_active": true, "kinetic_energy": "La 69%, O 31%"}, {"frequency_cm-1": 182, "symmetry": "Bg", "relative_intensity": null, "raman_active": true, "kinetic_energy": "O 80%, La 20%"}, {"frequency_cm-1": 199, "symmetry": "Ag", "relative_intensity": null, "raman_active": true, "kinetic_energy": "O 78%, La 22%"}, {"frequency_cm-1": 212, "symmetry": "Bg", "relative_intensity": null, "raman_active": true, "kinetic_energy": "O 99%"}, {"frequency_cm-1": 213, "symmetry": "Au (∥ b)", "relative_intensity": 3, "raman_active": false, "kinetic_energy": "Ni 82%"}, {"frequency_cm-1": 225, "symmetry": "Bu (⊥ b)", "relative_intensity": 8, "raman_active": false, "kinetic_energy": "Ni 72%"}, {"frequency_cm-1": 230, "symmetry": "Bu (⊥ b)", "relative_intensity": 13, "raman_active": false, "kinetic_energy": "Ni 81%"}, {"frequency_cm-1": 233, "symmetry": "Au (∥ b)", "relative_intensity": 12, "raman_active": false, "kinetic_energy": "Ni 78%"}, {"frequency_cm-1": 238, "symmetry": "Au (∥ b)", "relative_intensity": 0, "raman_active": false, "kinetic_energy": "Ni 65%, La 19%"}, {"frequency_cm-1": 239, "symmetry": "Ag", "relative_intensity": null, "raman_active": true, "kinetic_energy": "O 96%"}, {"frequency_cm-1": 248, "symmetry": "Bu (⊥ b)", "relative_intensity": 10, "raman_active": false, "kinetic_energy": "Ni 73%"}, {"frequency_cm-1": 258, "symmetry": "Ag", "relative_intensity": null, "raman_active": true, "kinetic_energy": "O 97%"}, {"frequency_cm-1": 266, "symmetry": "Au (∥ b)", "relative_intensity": 0, "raman_active": false, "kinetic_energy": "O 93%"}, {"frequency_cm-1": 278, "symmetry": "Bu (⊥ b)", "relative_intensity": 19, "raman_active": false, "kinetic_energy": "O 91%"}, {"frequency_cm-1": 279, "symmetry": "Bu (⊥ b)", "relative_intensity": 22, "raman_active": false, "kinetic_energy": "O 84%, Pt 16%"}, {"frequency_cm-1": 281, "symmetry": "Au (∥ b)", "relative_intensity": 0, "raman_active": false, "kinetic_energy": "O 93%"}, {"frequency_cm-1": 313, "symmetry": "Bg", "relative_intensity": null, "raman_active": true, "kinetic_energy": "O 96%"}, {"frequency_cm-1": 320, "symmetry": "Au (∥ b)", "relative_intensity": 72, "raman_active": false, "kinetic_energy": "O 86%"}, {"frequency_cm-1": 328, "symmetry": "Bu (⊥ b)", "relative_intensity": 1, "raman_active": false, "kinetic_energy": "O 89%"}, {"frequency_cm-1": 328, "symmetry": "Ag", "relative_intensity": null, "raman_active": true, "kinetic_energy": "O 98%"}, {"frequency_cm-1": 359, "symmetry": "Bg", "relative_intensity": null, "raman_active": true, "kinetic_energy": "O 92%"}, {"frequency_cm-1": 380, "symmetry": "Bg", "relative_intensity": null, "raman_active": true, "kinetic_energy": "O 94%"}, {"frequency_cm-1": 384, "symmetry": "Ag", "relative_intensity": null, "raman_active": true, "kinetic_energy": "O 100%"}, {"frequency_cm-1": 390, "symmetry": "Ag", "relative_intensity": null, "raman_active": true, "kinetic_energy": "O 99%"}, {"frequency_cm-1": 393, "symmetry": "Au (∥ b)", "relative_intensity": 0, "raman_active": false, "kinetic_energy": "O 92%"}, {"frequency_cm-1": 407, "symmetry": "Au (∥ b)", "relative_intensity": 0, "raman_active": false, "kinetic_energy": "O 93%"}, {"frequency_cm-1": 409, "symmetry": "Bu (⊥ b)", "relative_intensity": 52, "raman_active": false, "kinetic_energy": "O 90%"}, {"frequency_cm-1": 416, "symmetry": "Bu (⊥ b)", "relative_intensity": 87, "raman_active": false, "kinetic_energy": "O 89%"}, {"frequency_cm-1": 452, "symmetry": "Bu (⊥ b)", "relative_intensity": 4, "raman_active": false, "kinetic_energy": "O 98%"}, {"frequency_cm-1": 453, "symmetry": "Bg", "relative_intensity": null, "raman_active": true, "kinetic_energy": "O 100%"}, {"frequency_cm-1": 454, "symmetry": "Au (∥ b)", "relative_intensity": 9, "raman_active": false, "kinetic_energy": "O 93%"}, {"frequency_cm-1": 540, "symmetry": "Bu (⊥ b)", "relative_intensity": 0, "raman_active": false, "kinetic_energy": "O 90%", "motion": "stretches Pt–O and Ni–O"}, {"frequency_cm-1": 541, "symmetry": "Au (∥ b)", "relative_intensity": 100, "raman_active": false, "kinetic_energy": "O 90%", "motion": "stretches Pt–O and Ni–O"}, {"frequency_cm-1": 555, "symmetry": "Bu (⊥ b)", "relative_intensity": 78, "raman_active": false, "kinetic_energy": "O 92%", "motion": "stretches Pt–O and Ni–O"}, {"frequency_cm-1": 556, "symmetry": "Au (∥ b)", "relative_intensity": 0, "raman_active": false, "kinetic_energy": "O 91%", "motion": "stretches Pt–O and Ni–O"}, {"frequency_cm-1": 557, "symmetry": "Bu (⊥ b)", "relative_intensity": 95, "raman_active": false, "kinetic_energy": "O 91%", "motion": "stretches Pt–O and Ni–O"}, {"frequency_cm-1": 576, "symmetry": "Au (∥ b)", "relative_intensity": 6, "raman_active": false, "kinetic_energy": "O 90%", "motion": "stretches Pt–O"}, {"frequency_cm-1": 580, "symmetry": "Ag", "relative_intensity": null, "raman_active": true, "kinetic_energy": "O 100%", "motion": "stretches Pt–O and Ni–O"}, {"frequency_cm-1": 580, "symmetry": "Bg", "relative_intensity": null, "raman_active": true, "kinetic_energy": "O 100%", "motion": "stretches Pt–O and Ni–O"}, {"frequency_cm-1": 587, "symmetry": "Ag", "relative_intensity": null, "raman_active": true, "kinetic_energy": "O 100%", "motion": "stretches Pt–O and Ni–O"}, {"frequency_cm-1": 613, "symmetry": "Bg", "relative_intensity": null, "raman_active": true, "kinetic_energy": "O 100%", "motion": "stretches Pt–O and Ni–O"}, {"frequency_cm-1": 633, "symmetry": "Bg", "relative_intensity": null, "raman_active": true, "kinetic_energy": "O 100%", "motion": "stretches Pt–O and Ni–O"}, {"frequency_cm-1": 635, "symmetry": "Ag", "relative_intensity": null, "raman_active": true, "kinetic_energy": "O 100%", "motion": "stretches Pt–O and Ni–O"}]}, "ground_state": {"method": "r²SCAN+U", "program": "dft", "energy_above_hull_meV_per_atom": 0, "magnetic_order": "antiferromagnetic"}, "notes_on_the_results": {"notes": ["The field's k-mesh was a little too coarse. So HSE06's response is corrected by half of the change that PBEsol+U shows from that mesh to a converged one, since HSE06's electronic permittivity changed by about that share in our tests. Uncorrected, the mean electronic permittivity is 5.30. In our tests HSE06's electronic permittivity was 5% below the measured one in MnO, and 7 to 25% below PBEsol+U's in four oxides.", "The second strongest line, at 557 cm⁻¹, is 95% as strong as the strongest, so a small error could make them change places.", "The Born charges, as means over directions and each element's atoms, are 4.34 for La, 2.50 for Ni, 2.55 for Pt and −2.29 for O. A line's dipole needn't follow from the mean Born charges, since their principal values run from −3.27 to −1.56 for O.", "The remaining notes are on the crystal's structure and ground state.", "The ground state's band edges weren't searched for again with spin–orbit coupling, so its gap with that may be too wide."]}, "run_times": {"this_property": ["r²SCAN+U finite-difference Γ-point phonons with their ground state (40 atoms, 32 k-points, spin-polarised): 99 min on 16 vCPUs (Intel Xeon).", "r²SCAN+U single point with Berry-phase polarisation, 31 runs (40 atoms, 45 k-points, spin-polarised): 3.0 to 11 min each on 16 vCPUs, summing to 3.7 h.", "HSE06 single point (40 atoms, 12 k-points, spin-polarised): 1.8 min on 16 vCPUs (AMD EPYC).", "HSE06 DFPT permittivity and Born charges with their ground state (40 atoms, 12 k-points, spin-polarised): 50 min on 32 vCPUs (AMD EPYC).", "PBEsol+U single point (40 atoms, 16 k-points, spin-polarised): 50 s on 4 vCPUs (AMD EPYC).", "PBEsol+U single point (40 atoms, 80 k-points, spin-polarised): 36 s on 16 vCPUs (AMD EPYC).", "PBEsol+U single point with band energies, 3 runs (40 atoms, 80 k-points, spin-polarised): from 37 s (bands at 17 k-points) to 63 s (bands at 38 k-points) on 16 vCPUs (AMD EPYC), summing to 2.6 min.", "PBEsol+U DFPT permittivity and Born charges with their ground state (40 atoms, 12 k-points, spin-polarised): 11 min on 16 vCPUs (Intel Xeon).", "PBEsol+U DFPT permittivity and Born charges with their ground state (40 atoms, 32 k-points, 128-point k-mesh for the field's response in a reduced basis, spin-polarised): 11 min on 32 vCPUs (AMD EPYC).", "Together these used 122 vCPU-hours."]}}